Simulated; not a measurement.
{"formula": "RbLiPdCl6", "space_group": "P312", "property": "spin–orbit splittings at the band edges", "method": {"name": "r²SCAN with spin–orbit coupling", "program": "dft", "known_error": "In our tests on 11 semiconductors with no atom heavier than tellurium, r²SCAN's split-off energies were typically 5% under the measured ones (in Carrier and Wei, arXiv:cond-mat/0403409), while its gaps are usually too narrow, and its spin splittings have had only one test against measurement (Sakano et al., arXiv:1205.3005)."}, "notes": ["The bands, and so the gap, were made self-consistent with spin–orbit coupling, with no atom moved.", "Coordinates of k are in the reciprocal axes of the conventional cell.", "The remaining notes are on the crystal's structure and ground state.", "In our tests on compounds of Rh, Ir, Pd, Pt or Au with oxygen or a halogen, the gap in r²SCAN+rVV10 was typically 30 to 50% narrower than HSE06's, which may itself be too wide."], "structure": {"cell": {"a": 6.26, "c": 7.285}, "sites": [["Rb", "1a", 0, 0, 0], ["Li", "1d", "1/3", "2/3", 0.5], ["Pd", "1f", "2/3", "1/3", 0.5], ["Cl", "6l", 0.3731, 0.0215, 0.6851]], "relaxed_in": "r²SCAN+rVV10", "starting_structure": "a calculated one from the Alexandria database"}, "values": {"r²SCAN_gap_without_the_coupling_eV": 1.81, "r²SCAN_gap_with_the_coupling_eV": 1.78, "valence_top_at": "K", "conduction_bottom_at": "near k = (0.67, −0.33, 0.17)", "valence_spin_splitting_meV": 57, "conduction_spin_splitting_meV": 6}, "ground_state": {"method": "r²SCAN+rVV10", "program": "dft", "energy_above_hull_meV_per_atom": 77, "magnetic_order": "none"}, "notes_on_the_results": {"notes": ["Without the coupling, neither edge is a threefold level that lies clear of the other bands, so no split-off energy is given.", "Spins at the valence edge: the band's two branches lie 57 meV apart, with their spins along [0 0 1]. The edge is a valley away from the k-points at which time reversal makes them meet, so it has no linear coefficient. Of such points the band comes nearest to the edge at M, 42 meV lower, near which its branches part by 2αk, with α of 0.10 eV Å roughly along [0 1 0] and next to nothing across it.", "Spins at the conduction edge: the band's two branches lie 6.2 meV apart. The edge is a valley away from the k-points at which time reversal makes them meet, so it has no linear coefficient."]}, "run_times": {"this_property": ["r²SCAN single point, 2 runs (9 atoms): 9 s (4×4×4 k-mesh) and 20 s (180 k-points) on 4 vCPUs (Intel Xeon).", "r²SCAN single point with band energies, 3 runs (9 atoms, 4×4×4 k-mesh): from 23 s (bands at 43 k-points) to 38 s (bands at 48 k-points) on 4 vCPUs (Intel Xeon), summing to 92 s.", "r²SCAN+SOC single point with band energies (9 atoms, 4×4×4 k-mesh, with a search for the band edges over many further k-points): 31 s on 16 vCPUs (Intel Xeon).", "Together these used 16 vCPU-minutes."]}}